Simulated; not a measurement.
{"formula": "La4Cu6MnS10", "space_group": "P-1", "property": "relaxed structure and ground state", "method": {"name": "RPBE", "program": "dft", "in_general": "The crystal is relaxed with density functional theory in a plane-wave PAW code, using RPBE, a GGA functional, with spin. DFT starts from a learned potential's guess (PET-MAD or PET-OMat) where that lies near the starting structure, and from the starting structure too where the guess goes far. A few collinear magnetic orders are tried wherever a moment survives, and the relaxation keeps the starting symmetry unless such an order lowers it. All this is at 0 K, for perfectly ordered crystals, without zero-point energy, spin–orbit coupling, a Hubbard U or long-range dispersion forces."}, "values": {"volume_Å3_per_atom": 20.22, "density_g_per_cm3": 5.13, "formation_energy_eV_per_atom": -1.144, "band_gap_eV": 1.36, "least_direct_gap_eV": 1.36, "magnetic_order": "antiferromagnetic", "net_spin_moment_μB_per_formula_unit": 0.0, "largest_atomic_spin_moment_μB": 4.24}, "structure": {"cell": {"a": 6.718, "b": 7.385, "c": 8.949, "alpha": 83.48, "beta": 74.39, "gamma": 89.59}, "sites": [["La", "2i", 0.2206, 0.4262, 0.6704], ["La", "2i", 0.4392, 0.0895, 0.2527], ["Cu", "2i", 0.0611, 0.8375, 0.5467], ["Cu", "2i", 0.1658, 0.4057, 0.072], ["Cu", "2i", 0.2785, 0.7134, 0.146], ["Mn", "1a", 0, 0, 0], ["S", "2i", 0.0317, 0.9133, 0.281], ["S", "2i", 0.176, 0.4033, 0.3318], ["S", "2i", 0.1833, 0.6937, 0.9144], ["S", "2i", 0.37, 0.2048, 0.9238], ["S", "2i", 0.4135, 0.7695, 0.5005]], "relaxed_in": "RPBE", "starting_structure": "a measured one from the Crystallography Open Database", "before_relaxation": {"space_group": "P-1", "cell": {"a": 6.608, "b": 7.325, "c": 8.784, "alpha": 83.46, "beta": 74.4, "gamma": 90}, "sites": [["La", "2i", 0.2226, 0.4264, 0.6741], ["La", "2i", 0.4391, 0.0902, 0.2543], ["Cu", "2i", 0.0617, 0.8378, 0.5549], ["Cu", "2i", 0.1653, 0.4006, 0.0739], ["Cu", "2i", 0.2822, 0.6996, 0.1607], ["Mn", "1a", 0, 0, 0], ["S", "2i", 0.028, 0.9134, 0.2838], ["S", "2i", 0.182, 0.4085, 0.3344], ["S", "2i", 0.1878, 0.6903, 0.9166], ["S", "2i", 0.3669, 0.199, 0.9267], ["S", "2i", 0.4161, 0.7692, 0.4976]]}}, "measured": ["Measured at an unlisted temperature: a = 6.608 Å, b = 7.325 Å, c = 8.784 Å, α = 83.46°, β = 74.40° and γ = 90.00° (Ijjaali et al., Journal of Solid State Chemistry 172, 127, 2003; COD 1531571). The relaxed volume is 4.4% larger. In the measured cell, the relaxed fractional coordinates put every atom within 0.17 Å of its measured place."], "notes_on_the_results": {"notes": ["Relaxed La₄Cu₆MnS₁₀: space group P-1, 21 atoms in the primitive cell, 20.22 Å³ per atom, 5.13 g/cm³", "Neighbours: La1 has 7 S at 2.92 to 3.15 Å and 4 Cu at 3.31 to 3.50 Å [1 more S at 3.98 Å]. La2 has 7 S at 2.92 to 3.13 Å and 4 Cu at 3.32 to 3.49 Å. Cu1 has 4 S at 2.35 to 2.50 Å, 1 Cu at 2.65 Å and 3 La (1 at 3.38, 1 at 3.43 and 1 at 3.49 Å) [CuS₄ tetrahedron, angles 101 to 116°]. Cu2 has 4 S at 2.30 to 2.43 Å, 1 Cu at 2.61 Å, 3 La (1 at 3.31, 1 at 3.48 and 1 at 3.50 Å) and 1 Mn at 3.39 Å [CuS₄ tetrahedron, angles 100 to 119°; 1 more Cu at 3.11 Å]. Cu3 has 4 S at 2.34 to 2.65 Å, 1 Cu at 2.61 Å, 1 Mn at 3.21 Å and 2 La at 3.32 and 3.42 Å [CuS₄ tetrahedron, uneven bonds, angles 101 to 119°]. Mn has 6 S (2 at 2.59, 2 at 2.66 and 2 at 2.80 Å) [MnS₆ octahedron, angles 86 to 94°]. S1 has 3 Cu (1 at 2.38, 1 at 2.44 and 1 at 2.50 Å), 1 Mn at 2.59 Å and 2 La at 2.96 and 2.98 Å. S2 has 3 Cu (1 at 2.34, 1 at 2.36 and 1 at 2.65 Å, the nearest two 100° apart) and 3 La (2 at 2.94 and 1 at 3.15 Å). S3 has 3 Cu (1 at 2.35, 1 at 2.40 and 1 at 2.43 Å), 1 Mn at 2.66 Å and 2 La at 2.95 and 3.07 Å. S4 has 2 Cu at 2.30 and 2.34 Å (113° apart), 1 Mn at 2.80 Å and 3 La (1 at 2.92, 1 at 3.03 and 1 at 3.13 Å). S5 has 1 Cu at 2.35 Å and 4 La at 2.92 to 3.02 Å. The shortest La–Mn distance is 3.93 Å.", "Formation energy: −1.144 eV per atom, from double hcp La (space group P6_3/mmc), fcc Cu (space group Fm-3m), α-Mn (space group I-43m, taken as ferrimagnetic, unlike the real metal) and orthorhombic S₈ (space group Fddd).", "Magnetism: antiferromagnetic, with no net moment. Spins are opposed in all of the Mn–Mn pairs at 6.72 Å and in none at 7.38 Å. The spins form alternating (101) layers, 6.0 Å apart. The moments within atomic spheres, whose radii are about 0.4 of each atom's shortest bond and so grow with it, are Mn ±4.24 μB. With these spins parallel, the net moment is 5.00 μB per formula unit, which counts the spin outside the spheres too.", "This is the lowest state found from eight collinear starts. On the structure relaxed from parallel spins, rougher runs with fewer k-points give the states these energies in meV per Mn, by the share of Mn–Mn pairs that are opposed: this order (all at 6.72 Å, none at 7.38 Å and all at 8.95 Å), −5.4; none at 6.72 Å, all at 7.38 Å and all at 8.95 Å, −5.1; all at 6.72 Å, all at 7.38 Å and all at 8.95 Å, −4.9; none at 6.72 Å, all at 7.38 Å and none at 8.95 Å, −4.4; parallel, 0. With the full k-points, and relaxed only where that promised a gain, this state lies 4.3 meV per Mn below parallel spins. Relaxing this order promised next to no gain, so its structure is the one to which the parallel start relaxed. The list leaves out further states, from −4.0 up.", "Band gap (RPBE): 1.36 eV, direct. That is in the zone of the magnetic cell, which is twice as large as the crystal's primitive cell and folds its bands."]}, "run_times": {"this_calculation": ["The learned potential PET-OMat, first guess at the structure, which DFT may not use (21 atoms): 13 s on 4 vCPUs (AMD EPYC).", "RPBE single point, 7 runs (21 atoms, spin-polarised): from 18 s (16 k-points, light settings) to 28 s (30 k-points) on 4 vCPUs (AMD EPYC), summing to 2.3 min.", "RPBE single point, 9 runs (spin-polarised): from 10 s (42 atoms, 9 k-points, light settings) to 71 s (42 atoms, 48 k-points) on 16 vCPUs, summing to 3.9 min.", "RPBE relaxation (21 atoms, 30 k-points, spin-polarised, 7 steps): 96 s on 16 vCPUs (AMD EPYC).", "RPBE single point (42 atoms, 60 k-points, spin-polarised): 4.8 min on 32 vCPUs (AMD EPYC).", "RPBE single point with band energies, 2 runs (42 atoms, 48 k-points, spin-polarised): 55 s (bands at 7 k-points) and 99 s (bands at 82 k-points) on 16 vCPUs (AMD EPYC).", "Together these used 4.8 vCPU-hours."]}}